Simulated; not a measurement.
{"series": "Knocking atoms off bare Al(110), then modified (added O: 1 in the cell, or 1.1 per nm²), along the normal", "what_changes": "the kicked atoms", "about": "These values are gathered from the members' own records, and the series may have further members that aren't given here. A pair of members is compared in the methods that have both. The methods disagree on it if two put it in opposite orders, each by more than any stated margin, and it's otherwise too close to tell if one is within that margin. Signs are counted likewise. A percentage is null where the mean size is within the margin. Agreement between methods doesn't show that they're right.", "quantities": [{"quantity": "the least kick that takes it off, in eV", "methods_and_checks": ["Molecular dynamics in r²SCAN in VASP, on few k-points, with each threshold found to within 3%. Where surfaces are compared, each has one site, chosen for its few bonds to the host, and beside a foreign atom if any is. It needn't be the easiest site. A group's atoms all get the same velocity, and the threshold for a recoil of just one of them could be quite different. A sample was searched again in other functionals. Three thresholds in r²SCAN were checked against electron-beam damage. A threshold's largest part is the energy to free an atom, which was checked by 24 elements' cohesive energies, without zero-point or spin–orbit terms. In r²SCAN those are a mean of 0.36 eV (6%) off, and the differences between elements 0.51 eV (25%), of which 94% have the right sign. The three thresholds meet the marks that were set beforehand, but those differences miss theirs, of 20%, so a comparison between elemental solids is rough."], "members": [{"member": "Al from atom 56, with 7 bonds to Al and O", "r²SCAN": 5.37}, {"member": "AlO from atom 56, with 8 bonds to Al", "note": "Al₂O leaves.", "r²SCAN": 5.81}, {"member": "O from atom 64, with 3 bonds to Al", "r²SCAN": 8.84}]}, {"quantity": "the frozen removal energy, in eV", "methods_and_checks": ["In VASP, on few k-points. The energy to take the kicked atoms far away with every atom frozen, theirs and the slab's, as single points on the r²SCAN structure. The slab and the free atoms are each neutral, and each the lowest that a few starting spins led to. The other methods start from r²SCAN's electronic states, and only rVV10 has long-range dispersion. Nothing relaxes, so it's more than a desorption energy. It can't be measured."], "members": [{"member": "Al from atom 56, with 7 bonds to Al and O", "r²SCAN": 4.64, "r²SCAN+rVV10": 4.83, "PBEsol": 4.81, "RPBE": 3.9}, {"member": "AlO from atom 56, with 8 bonds to Al", "r²SCAN": 5.88, "r²SCAN+rVV10": 6.12, "PBEsol": 5.93, "RPBE": 4.81}, {"member": "O from atom 64, with 3 bonds to Al", "r²SCAN": 7.09, "r²SCAN+rVV10": 7.17, "PBEsol": 7.5, "RPBE": 6.57}], "agreement": {"margin": 0.1, "all methods": {"on_each_member's_sign": {"agree": 3, "disagree": 0}, "on_each_pair's_order": {"agree": 3, "disagree": 0}}, "r²SCAN+rVV10 against r²SCAN": {"on_each_member's_sign": {"agree": 3, "disagree": 0}, "on_each_pair's_order": {"agree": 3, "disagree": 0}, "mean_difference": 0.17, "mean_absolute_difference_as_percent_of_the_mean_size": 2.9, "mean_absolute_difference_in_changes_between_members_as_percent_of_their_mean_size": 6.5}, "PBEsol against r²SCAN": {"on_each_member's_sign": {"agree": 3, "disagree": 0}, "on_each_pair's_order": {"agree": 3, "disagree": 0}, "mean_difference": 0.21, "mean_absolute_difference_as_percent_of_the_mean_size": 3.6, "mean_absolute_difference_in_changes_between_members_as_percent_of_their_mean_size": 14.7}, "RPBE against r²SCAN": {"on_each_member's_sign": {"agree": 3, "disagree": 0}, "on_each_pair's_order": {"agree": 3, "disagree": 0}, "mean_difference": -0.777, "mean_absolute_difference_as_percent_of_the_mean_size": 13.2, "mean_absolute_difference_in_changes_between_members_as_percent_of_their_mean_size": 22.4}}}]}